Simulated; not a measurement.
{"property": "core-level binding energies and their shifts (XPS)", "surface": "amorphous InGaZnO₄ with 6.9 OH per nm²", "species": "What this step leaves on the surface.", "step": "Later ligand exchange, on amorphous InGaZnO₄ with 6.9 OH per nm²: first Ta(NtBu)(NEt₂)₃ binds at O–H and loses NEt₂ as HNEt₂; and in this step the grafted group loses NEt₂ as HNEt₂ to another O–H", "equation": "O–H* + O–Ta(NtBu)(NEt₂)₂* → (O)₂Ta(NtBu)(NEt₂)* + HNEt₂", "notation": "A star marks what is bound to the surface. The atoms before a grafted atom count the surface's hydrogens that its ligands have taken, and it may be bonded to more. NtBu is tert-butylimido and NEt₂ is diethylamido.", "molecules": ["Ta(NtBu)(NEt₂)₃, (tert-butylimido)tris(diethylamido)tantalum (TBTDET)", "HNEt₂, diethylamine"], "structure_from": "r²SCAN+rVV10 in our DFT code relaxed it, after a search with a learned potential. In that functional the step's energy is +1.32 eV, where a negative one is downhill. That doesn't show that the step occurs, and the product may have lower forms.", "series": ["Core levels after a step on several surfaces: first Ta(NtBu)(NEt₂)₃ binds at X–H and loses NEt₂ as HNEt₂; and in this step the grafted group loses NEt₂ as HNEt₂ to another X–H, changing the surface", "Core levels after a step on amorphous InGaZnO₄ with 6.9 OH per nm²: Ta(NtBu)(NEt₂)₃ loses one NEt₂ after another, the first as it arrives from the gas, changing the number of ligands already lost"], "slab": "The slab was cut from a glass that the learned potential PET-MAD-S 1.6 quenched from the melt, and that r²SCAN+rVV10 relaxed to zero stress. Its lower part is held, and carries three split water molecules. That potential placed the water, and annealed the slab, and r²SCAN+rVV10 then chose among several forms. Here its cell has 55 O, 12 Zn, 12 In, 12 Ga, 31 H, Ta, 8 C and 2 N in all, on 1.16 nm², which makes 0.86 of the added species per nm². This is one patch of 1.2 nm² of one glass, whose sites differ from each other and from other patches'. The clean face is metastable, as a rearranged form of a slab of 105 atoms lies about 0.4 eV lower in r²SCAN+rVV10.", "definition": "A binding energy is the energy that takes one electron out of that atom's core shell, with the other electrons relaxed and the nuclei held, as in the main line of an X-ray photoelectron spectrum (XPS). It counts from the clean face's vacuum level, with the substrate's own lines held where they are on the clean face, as spectra are aligned in practice. A measured spectrum counts from the sample's Fermi level, and so lies several eV lower, so it's the distances between the lines here, the substrate's included, that compare with one. A shift is this line less the other, so that a positive one is a higher binding energy. Its initial-state part is the change in the depth of the shell's Kohn–Sham level without a hole, and its final-state part is the rest, which is negative where the hole is better screened. Satellites, multiplets and vibrations are left out.", "method": "Plane-wave PAW DFT in VASP 6.6.1, in r²SCAN, HSE06 and PBEsol, all on that one structure, with a cutoff of 450 eV, real-space projectors, Gaussian smearing of 0.05 eV, the Γ point, and the Coulomb kernel cut off across the vacuum. The PAW files are O, Zn, In_d, Ga_d, H, Ta_pv, C and N_GW. Each energy is the difference of two self-consistent total energies, with and without the hole (ΔSCF). The hole is spherical and has no spin, and the rest of the core is frozen. The runs have no spin. The electron leaves the slab. Our own classical correction turns the thin slab, with a hole in every cell, into a thick solid with one hole. It treats the hole as a charge in a layered dielectric (after Komsa and Pasquarello, Phys. Rev. Lett. 110, 095505, 2013), whose permittivity is the slab's own answer to a field in r²SCAN. With a hole the bands' fillings are held, with few or no empty bands, so VASP's warnings of too few bands and of their order are expected. The energy is minimised until a step gains under 3 meV, or for at most 16 steps (twice, if those still gain over 30), in PBEsol from the ground state's orbitals, and then in each other functional from the last one's. That aims at the state which grows out of the ground state, though where the hole pulls an empty level down, electrons can drift into it. Charges are Bader's, from critic2, and count the hole's own. They're only a rough guide to a shift, since a hole makes its atom's basin swell, and the border between two atoms of one element moves easily. So a species' gain of Bader electrons overstates what the hole draws from the slab, most of all where its atom is bonded to the surface. A bond here is a distance within about 0.4 Å of the sum of two covalent radii.", "scale": "The calculation gives only differences, so each functional is made to match one measured line of each element, which no shift depends on: Ta 4f7/2 at 21.6 eV from the Fermi level in tantalum (as given by the X-Ray Data Booklet), with HSE06 made to match r²SCAN on TaCl5 gas instead; N 1s at 405.52 eV in NH3 gas (as given by Jana and Herbert, 2023); C 1s at 290.84 eV in CH4 gas (as given by Wang and Chong, 2025); O 1s at 539.9 eV in H2O gas (as given by Ozaki et al., 2016); Ga 2p3/2 at 1116.4 eV from the Fermi level in gallium (as given by the X-Ray Data Booklet), with HSE06 made to match r²SCAN on GaMe3 gas instead; In 3d5/2 at 443.9 eV from the Fermi level in indium (as given by the X-Ray Data Booklet), with HSE06 made to match r²SCAN on InMe3 gas instead; Zn 2p3/2 at 1021.8 eV from the Fermi level in zinc (as given by the X-Ray Data Booklet), with HSE06 made to match r²SCAN on ZnMe2 gas instead. ", "known_errors": "Our lab check was on OH, water and small molecules on oxides, half of them on TiO₂. r²SCAN missed 14 measured shifts between two lines of one element in one sample by 0.30 eV on average, or 11% of their mean size (HSE06 by 0.31 eV and PBEsol by 0.29 eV), and by 1.1 at most, and had the right sign in 14 of the 14 of 0.2 eV or more. It missed 4 distances between lines of unlike elements by 0.34 eV on average, or 0.16% (HSE06 by 0.26 eV and PBEsol by 0.53 eV), and by 0.5 at most. That met our own marks. It had no case like this one, with such a species on this sort of substrate, so these values' errors may be larger. A transition metal's own line in a compound is less sure: r²SCAN missed 6 measured shifts of Ti, Cr, Fe and Co between gases by 0.45 eV on average, or 18% (HSE06 by 0.30 eV). The scale of Ta, Ga, In and Zn is set in a metallic crystal, and carries over to other materials less well. On such scales r²SCAN's binding energies of gases were off from measurements by -0.1 to +0.1 eV for Sn, -1.2 to -0.3 eV for Ti, -1.1 to -0.3 eV for Cr, +0.3 to +0.4 eV for Fe and +0.2 to +0.9 eV for Co (at most 0.3%), and no other element was tested. A distance between such a line and another element's has that error too, and shifts between like compounds should be surer. On the molecules by which we chose the PAW files, r²SCAN's shifts differed on average from those of all-electron PySCF, whose whole core relaxes, by 0.19 eV for Ta (6%; 3 molecules; 0.07 eV in the final-state part alone), 0.04 eV for N (1%; 8 molecules; 0.02 eV in the final-state part alone), 0.05 eV for C (1%; 10 molecules; 0.03 eV in the final-state part alone), 0.03 eV for O (2%; 8 molecules; 0.05 eV in the final-state part alone), 0.04 eV for Ga (2%; 4 molecules; 0.29 eV in the final-state part alone), 0.04 eV for In (2%; 3 molecules; 0.08 eV in the final-state part alone) and 0.14 eV for Zn (6%; 3 molecules; 0.29 eV in the final-state part alone). In tests on a few insulators and semiconductors, a line moved by 0.03 eV on average and 0.16 at most with the holes twice as far apart, at the same coverage (21 holes, in PBEsol); by 0.03 eV on average and 0.10 at most with a thicker slab (9 holes, in PBEsol); by 0.01 eV on average and 0.08 at most with a finer k-mesh (15 holes, in PBEsol); by 0.03 eV on average and 0.13 at most with a cutoff of 600 eV and exact projectors (9 holes, in r²SCAN). Between our thin slabs of one compound, the distance of the substrate's own lines from each other varies by up to about 0.4 eV (0.7 in SrTiO₃). No shift of a surface species from a free molecule was checked against measurements, and such a one also has the error of the face's vacuum level. The lines are for this coverage, and include the field of the species in the other cells. In three PBEsol tests outside metals, a quarter of the coverage moved a line by 0.14 to 0.37 eV, or 14 to 27% of the species' change to the vacuum level. A line also depends on its structure: bonds 0.02 Å shorter moved one molecule's Hf 4f by 0.22 eV.", "substrate": {"about": "Its own lines are of a hole on one atom near the clean slab's middle, which is only 5 Å under its outermost atoms, moved by their initial-state shifts to the mean of that element's atoms there.", "binding_energy_eV": {"In 3d5/2": {"r²SCAN": 448.97, "HSE06": 449.05, "PBEsol": 448.82}, "Ga 2p3/2": {"r²SCAN": 1121.72, "HSE06": 1121.84, "PBEsol": 1121.49}, "Zn 2p3/2": {"r²SCAN": 1025.85, "HSE06": 1025.97, "PBEsol": 1025.75}, "O 1s": {"r²SCAN": 534.55, "HSE06": 534.54, "PBEsol": 534.64}}, "standard_deviation_of_those_atoms'_levels_in_r²SCAN_eV": {"In": 0.35, "Ga": 0.36, "Zn": 0.21, "O": 0.43}, "electronic_permittivity_in_the_slab's_middle_in_r²SCAN": 4.0, "change_of_the_vacuum_level_from_the_clean_face's_in_r²SCAN_eV": 0.28}, "lines": [{"line": "Ta 4f7/2", "atom": "Ta1", "which_is": "Ta in C8H19N2Ta, bonded to 2 N, and to 3 O of the surface", "atoms_like_it_with_itself": 1, "bond_lengths_ang": {"N": [1.78, 1.99], "surface O": [1.95, 2.02, 2.5]}, "height_over_the_clean_face's_outermost_heavy_atom_ang": 1.1, "binding_energy_eV": {"r²SCAN": 28.8, "HSE06": 28.71, "PBEsol": 28.36}, "shifts": [{"from": "free Ta(NtBu)(NEt2)3's Ta bonded to 4 N", "eV": {"r²SCAN": -0.04, "HSE06": -0.01, "PBEsol": -0.09}, "initial-state_part_in_r²SCAN_eV": 0.56, "final-state_part_in_r²SCAN_eV": -0.6}], "in_r²SCAN": {"bader_charge_without_and_with_the_hole_e": [2.53, 2.35], "species'_gain_of_bader_electrons_with_the_hole": 0.42, "correction_for_the_hole's_images_already_included_eV": 3.22}}, {"line": "N 1s", "atom": "N2", "which_is": "N in C8H19N2Ta, bonded to C and Ta", "atoms_like_it_with_itself": 1, "bond_lengths_ang": {"C": [1.43], "Ta": [1.78]}, "height_over_the_clean_face's_outermost_heavy_atom_ang": 2.1, "binding_energy_eV": {"r²SCAN": 400.79, "HSE06": 400.88, "PBEsol": 400.98}, "shifts": [{"from": "free Ta(NtBu)(NEt2)3's N bonded to C and Ta", "eV": {"r²SCAN": -0.77, "HSE06": -0.73, "PBEsol": -0.81}, "initial-state_part_in_r²SCAN_eV": -0.08, "final-state_part_in_r²SCAN_eV": -0.69}], "in_r²SCAN": {"bader_charge_without_and_with_the_hole_e": [-1.27, -1.13], "species'_gain_of_bader_electrons_with_the_hole": 0.25, "correction_for_the_hole's_images_already_included_eV": 3.22}}, {"line": "C 1s", "atom": "C3", "which_is": "C in C8H19N2Ta, bonded to 2 H, N and C", "atoms_like_it_with_itself": 2, "bond_lengths_ang": {"H": [1.09, 1.1], "N": [1.47], "C": [1.52]}, "height_over_the_clean_face's_outermost_heavy_atom_ang": 3.7, "binding_energy_eV": {"r²SCAN": 289.84, "HSE06": 289.9, "PBEsol": 289.83}, "shifts": [{"from": "free Ta(NtBu)(NEt2)3's C bonded to 2 H, N and C (the mean of 6 such atoms, at 290.82 eV in r²SCAN, which lie from 290.63 to 291.03)", "eV": {"r²SCAN": -0.98, "HSE06": -0.96, "PBEsol": -1.0}, "initial-state_part_in_r²SCAN_eV": -0.36, "final-state_part_in_r²SCAN_eV": -0.62}], "in_r²SCAN": {"bader_charge_without_and_with_the_hole_e": [0.39, -0.75], "species'_gain_of_bader_electrons_with_the_hole": 0.16, "range_of_the_like_atoms'_initial-state_shifts_from_this_one_eV": [0.0, 0.18], "correction_for_the_hole's_images_already_included_eV": 3.45}}, {"line": "N 1s", "atom": "N4", "which_is": "N in C8H19N2Ta, bonded to 2 C and Ta", "atoms_like_it_with_itself": 1, "bond_lengths_ang": {"C": [1.47, 1.47], "Ta": [1.99]}, "height_over_the_clean_face's_outermost_heavy_atom_ang": 2.4, "binding_energy_eV": {"r²SCAN": 402.07, "HSE06": 402.15, "PBEsol": 402.23}, "shifts": [{"from": "free Ta(NtBu)(NEt2)3's N bonded to 2 C and Ta", "eV": {"r²SCAN": -0.74, "HSE06": -0.7, "PBEsol": -0.76}, "initial-state_part_in_r²SCAN_eV": -0.03, "final-state_part_in_r²SCAN_eV": -0.71}], "in_r²SCAN": {"bader_charge_without_and_with_the_hole_e": [-1.26, -1.17], "species'_gain_of_bader_electrons_with_the_hole": 0.2, "correction_for_the_hole's_images_already_included_eV": 3.29}}, {"line": "C 1s", "atom": "C5", "which_is": "C in C8H19N2Ta, bonded to N and 3 C", "atoms_like_it_with_itself": 1, "bond_lengths_ang": {"N": [1.43], "C": [1.53, 1.53, 1.54]}, "height_over_the_clean_face's_outermost_heavy_atom_ang": 2.8, "binding_energy_eV": {"r²SCAN": 290.05, "HSE06": 290.15, "PBEsol": 290.14}, "shifts": [{"from": "free Ta(NtBu)(NEt2)3's C bonded to N and 3 C", "eV": {"r²SCAN": -0.77, "HSE06": -0.74, "PBEsol": -0.8}, "initial-state_part_in_r²SCAN_eV": -0.08, "final-state_part_in_r²SCAN_eV": -0.69}], "in_r²SCAN": {"bader_charge_without_and_with_the_hole_e": [0.48, -0.64], "species'_gain_of_bader_electrons_with_the_hole": 0.16, "correction_for_the_hole's_images_already_included_eV": 3.33}}, {"line": "C 1s", "atom": "C6", "which_is": "C in C8H19N2Ta, bonded to 3 H and C", "atoms_like_it_with_itself": 5, "bond_lengths_ang": {"H": [1.09, 1.09, 1.09], "C": [1.53]}, "height_over_the_clean_face's_outermost_heavy_atom_ang": 2.9, "binding_energy_eV": {"r²SCAN": 288.87, "HSE06": 288.93, "PBEsol": 288.88}, "shifts": [{"from": "free Ta(NtBu)(NEt2)3's C bonded to 3 H and C (the mean of 3 such atoms, at 289.68 eV in r²SCAN)", "eV": {"r²SCAN": -0.81, "HSE06": -0.78, "PBEsol": -0.85}, "initial-state_part_in_r²SCAN_eV": -0.09, "final-state_part_in_r²SCAN_eV": -0.72}], "in_r²SCAN": {"bader_charge_without_and_with_the_hole_e": [0.0, -1.09], "species'_gain_of_bader_electrons_with_the_hole": 0.13, "range_of_the_like_atoms'_initial-state_shifts_from_this_one_eV": [-0.04, 0.13], "correction_for_the_hole's_images_already_included_eV": 3.33}}, {"line": "O 1s", "atom": "O7", "which_is": "surface O bonded to Ga, and to Ta of the species", "atoms_like_it_with_itself": 1, "bond_lengths_ang": {"Ga": [1.8], "species Ta": [1.95]}, "height_over_the_clean_face's_outermost_heavy_atom_ang": 0.6, "binding_energy_eV": {"r²SCAN": 534.66, "HSE06": 534.68, "PBEsol": 534.76}, "shifts": [{"from": "the substrate's own line", "eV": {"r²SCAN": 0.11, "HSE06": 0.14, "PBEsol": 0.12}, "initial-state_part_in_r²SCAN_eV": -0.24, "final-state_part_in_r²SCAN_eV": 0.35}], "in_r²SCAN": {"bader_charge_without_and_with_the_hole_e": [-1.2, -0.73], "correction_for_the_hole's_images_already_included_eV": 3.11}}, {"line": "O 1s", "atom": "O8", "which_is": "surface O bonded to Zn and 2 Ga, and to Ta of the species", "atoms_like_it_with_itself": 1, "bond_lengths_ang": {"Zn": [1.9], "Ga": [1.93, 1.95], "species Ta": [2.5]}, "height_over_the_clean_face's_outermost_heavy_atom_ang": -0.6, "binding_energy_eV": {"r²SCAN": 535.01, "HSE06": 535.02, "PBEsol": 535.16}, "shifts": [{"from": "the substrate's own line", "eV": {"r²SCAN": 0.46, "HSE06": 0.48, "PBEsol": 0.51}, "initial-state_part_in_r²SCAN_eV": 0.08, "final-state_part_in_r²SCAN_eV": 0.38}], "in_r²SCAN": {"bader_charge_without_and_with_the_hole_e": [-1.3, -0.8], "correction_for_the_hole's_images_already_included_eV": 3.0}}, {"line": "O 1s", "atom": "O9", "which_is": "surface O bonded to Ga and In, and to Ta of the species", "atoms_like_it_with_itself": 1, "bond_lengths_ang": {"Ga": [1.94], "In": [2.09], "species Ta": [2.02]}, "height_over_the_clean_face's_outermost_heavy_atom_ang": -0.4, "binding_energy_eV": {"r²SCAN": 535.1, "HSE06": 535.12, "PBEsol": 535.18}, "shifts": [{"from": "the substrate's own line", "eV": {"r²SCAN": 0.55, "HSE06": 0.58, "PBEsol": 0.54}, "initial-state_part_in_r²SCAN_eV": 0.35, "final-state_part_in_r²SCAN_eV": 0.2}], "in_r²SCAN": {"bader_charge_without_and_with_the_hole_e": [-1.27, -0.79], "correction_for_the_hole's_images_already_included_eV": 3.02}}], "agreement_of_the_functionals": {"shifts_whose_sign_they_agree_on": 8, "shifts_whose_sign_they_disagree_on": 0, "other_shifts_within_0.1_eV_of_zero_in_one_or_more": 1, "their_mean_span": "0.06 eV, or 10% of the shifts' mean size"}, "clean_face's_top_atoms'_binding_energies_in_r²SCAN_eV": ["O bonded to H, Ga and In, 2.7 Å deep: 535.99", "O bonded to H, Ga and In, 0.3 Å deep: 537.20", "O bonded to H and Ga, 0.0 Å deep: 536.09", "O bonded to H and Ga, 0.4 Å deep: 536.46", "O bonded to H and 2 Zn, 1.8 Å deep: 536.45", "O bonded to H, In and Zn, 0.5 Å deep: 535.83"], "structure": {"about": "In Å, with z along the outward normal. The atoms with lines are numbered, and the rest of the species and the slab's nearest atoms follow.", "cell_ang": [[10.829, 0.0, 0.0], [0.318, 10.751, 0.0], [0.0, 0.0, 28.0]], "atoms": ["Ta1 0.00 0.00 0.00", "N2 -0.22 -1.45 1.00", "C3 1.37 0.87 2.61", "N4 0.88 1.24 1.28", "C5 -0.73 -2.62 1.65", "C6 0.38 -3.69 1.76", "O7 -1.83 0.45 -0.47", "O8 0.18 1.78 -1.75", "O9 1.18 -0.63 -1.51", "C -1.90 -3.16 0.82", "C -1.22 -2.26 3.06", "H 0.77 -3.93 0.77", "H -0.01 -4.60 2.22", "H 1.20 -3.31 2.36", "H -2.31 -4.08 1.24", "H -1.57 -3.34 -0.21", "H -2.70 -2.41 0.78", "H -1.99 -1.50 2.99", "H -0.40 -1.87 3.66", "H -1.63 -3.14 3.56", "C 2.32 3.07 0.37", "C 1.00 2.68 1.02", "C 0.38 1.18 3.72", "H 2.38 4.15 0.22", "H 2.42 2.58 -0.60", "H 3.17 2.78 0.99", "H 0.17 3.01 0.39", "H 0.88 3.22 1.97", "H 1.60 -0.19 2.61", "H 2.32 1.41 2.80", "H 0.78 0.89 4.69", "H 0.13 2.24 3.76", "H -0.55 0.62 3.55", "Ga -1.70 1.43 -1.98", "Zn -0.03 3.59 -2.27", "Ga 0.77 0.46 -3.06", "H 1.16 -4.49 -1.14", "In 1.93 -2.30 -2.51", "H -0.83 5.27 -0.50", "H 3.97 3.94 -2.14", "O -0.23 5.26 -1.26", "O -1.19 0.21 -3.32", "O 1.95 -4.21 -1.64", "O -2.08 3.10 -2.54", "O 1.52 -0.83 -4.22", "O 1.88 1.72 -3.92", "O 3.43 3.80 -2.93", "H 2.39 2.40 -3.43", "Zn -0.75 6.20 -2.91", "H 4.24 -1.00 -1.74", "O -0.25 8.02 -3.20", "O 4.10 -1.70 -2.39", "O 0.47 4.71 -3.79"]}, "run_times": ["the ground state of a slab in VASP, in PBEsol and then r²SCAN and then HSE06, with its answer to a field (133 atoms): 2,610 s on 16 vCPUs (AMD EPYC).", "a core hole of a slab in VASP, in PBEsol and then r²SCAN and then HSE06, 9 runs (133 atoms): 979 to 2,078 s each on 16 vCPUs (AMD EPYC, Intel Xeon)."]}